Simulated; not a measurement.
{"formula": "SrCoF6", "space_group": "R-3", "property": "orbital make-up of the electronic states", "method": {"name": "r²SCAN+U (U = 2.3 eV on Co), with Löwdin's projections of the states", "program": "our DFT code", "known_error": "In our tests on eleven compounds of Cr to Ni, VASP's U, which acts on other orbitals than our DFT code's, gave the d states 1 to 9 points more of the valence edge, in one made the lowest empty state another band's, and moved the d states' centre up by up to 0.4 eV and the anion's p down by up to 0.6 in the five where those were compared, while another choice of orbitals often changes a share by 10 to 60% of itself."}, "notes": ["Our DFT code projects the states on free atoms' orbitals, made orthogonal by Löwdin's method, and our own script averages over energy, so counts and shares are approximate.", "A shell's centre is the mean energy of the middle 80% of its filled states, over all its element's atoms, and its marks are the means around their 10% and 90% points. Its count includes its share of the bonds, so a formally empty shell has one too.", "What a shell has below the lowest energy that is counted, as in the 2s bands of N, O and F, is left out, so its count can be short.", "Energies are from the valence-band top, and states are counted down to −12 eV. A shell may have gaps between its marks, so its centre is a mean and needn't be a level. Weight in a distant band can pull a mark far out, and the centre too.", "The U lowers the filled states of the shell that it acts on and raises the empty ones, so these figures depend on its size.", "The shares of the highest filled and the lowest empty state are means over any states that are degenerate with them. Those within 0.3 eV can differ, since a flatter band nearby can outweigh that state.", "The rest of the states lies in shells that aren't named, such as most elements' outer s, or in no orbital, as between the atoms. Most metals' empty p shells aren't projected on, so their neighbours' counts and shares take in part of that weight.", "The empty d shell of Sr is projected on for the shares, and not for the counts.", "The d shell of Sr is wide enough to take in part of the neighbours' states, so its weight in the filled states can be too high.", "The remaining notes are on the crystal's structure and ground state.", "In our tests on five chlorides and bromides, the gap in r²SCAN with a U was up to 1.5 eV too narrow. We have tested no fluoride, whose gap may be several eV too narrow.", "r²SCAN+U can choose the wrong magnetic order, or give one to a crystal that really has none."], "caution": "The crystal's structure or ground state is in some doubt; see the notes after the results.", "structure": {"cell": {"a": 5.166, "c": 14.229}, "sites": [["Sr", "3a", 0, 0, 0], ["Co", "3b", 0, 0, 0.5], ["F", "18f", -0.0524, 0.2522, 0.5722]], "relaxed_in": "r²SCAN+U (U = 2.3 eV on Co)", "starting_structure": "a guess, made by putting other elements into a structure that a learned potential had relaxed, and scaling its cell"}, "values": {"filled_shells": {"Co 3d": {"electrons_per_atom": 6.7, "centre_eV": -3.43, "lower_mark_eV": -5.2, "upper_mark_eV": -0.3}, "F 2p": {"electrons_per_atom": 5.6, "centre_eV": -2.03, "lower_mark_eV": -4.3, "upper_mark_eV": -0.7}}, "shares_within_0.3_eV_of_the_valence_band_top_percent": {"F 2p": 53, "Co 3d": 45, "Sr 4d": 1, "the rest": 1}, "shares_within_0.3_eV_of_the_conduction_band_bottom_percent": {"Co 3d": 81, "F 2p": 18, "Sr 4d": 1}, "shares_of_the_highest_filled_state_percent": {"F 2p": 56, "Co 3d": 43, "the rest": 1}, "shares_of_the_lowest_empty_state_percent": {"Co 3d": 84, "F 2p": 14, "Sr 4d": 2}, "other_spins_edge_below_the_valence_band_top_eV": 0.41, "other_spins_edge_above_the_conduction_band_bottom_eV": 0.56, "top_and_bottom_have_opposite_spins": false}, "ground_state": {"method": "r²SCAN+U", "program": "our DFT code", "energy_above_hull_meV_per_atom": 38, "magnetic_order": "ferromagnetic", "kind_of_order_is_decided_in_this_method": false}, "notes_on_the_results": {"notes": ["The remaining notes are on the crystal's structure and ground state.", "The crystal's relaxation moved far from the starting structure.", "The crystal lies 38 meV per atom above another structure of this formula, one built by analogy with a form of SrNiF₆, in space group R-3m.", "The magnetic order is undecided, since the lowest states are too close to rank with confidence.", "The gap depends on the order: in r²SCAN+U and on the same k-points, another state, with opposed spins and no net moment, has a gap that is 0.15 eV wider.", "The electrons with a U may settle in several states, and this is the lowest that a search found in this cell."]}, "run_times": {"this_property": ["Our DFT code, r²SCAN+U single point with density of states, 2 runs (8 atoms, 6×6×6 k-mesh, 13×13×13 k-mesh for the density of states, spin-polarised): 30 to 38 s each on 16 vCPUs (Intel Xeon).", "Of these, the runs added for the analysis of the shells (methods run: r²SCAN+U) used 10 vCPU-minutes.", "Of these, the runs added for the analysis of the band edges (methods run: r²SCAN+U) used 8.0 vCPU-minutes.", "A calculation may also rest on runs that weren't added for it."]}}